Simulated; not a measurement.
{"formula": "Sr4NiRe2O12", "space_group": "R-3m", "property": "relaxed structure and formation energy", "method": {"name": "r²SCAN+U (U = 2.4 eV on Ni)", "program": "dft", "known_error": "On oxides and halides with a U in our tests, it missed measured formation enthalpies by 0.03 eV per atom and volumes by 1% on average. Its competing phases and elements may have used any of our builds. Put on one zero, their energies agreed within 0.13 meV per atom in nine of ten, but about one magnetic run in fifty ended in another state."}, "notes": ["The values with spin–orbit coupling rest on a further run, with no atom moved and the spins started along c. All the others leave it out.", "The hull is built from a list of measured and predicted phases of these elements, in the same method. Most of those were relaxed by a learned potential and then loosely by DFT, which in a few left the potential's cell as it was.", "The energies of the metals with a U, and of O₂, F₂ and Cl₂, each have a shift that is fitted to measured formation enthalpies.", "A label such as Sr1 counts that element's sites, in the structure's order.", "The formation energy is relative to fcc Sr (ferromagnetic in r²SCAN, unlike the real metal; the moments lower that metal by about 8 meV per Sr atom), Ni's fitted energy, hcp Re and O₂'s fitted energy.", "Our list of phases has no other structure of this formula, so none was compared.", "In our tests on oxides of divalent Mn or Ni, the gap in r²SCAN with a U was mostly too narrow, by up to 1.8 eV.", "With spin–orbit coupling a gap in r²SCAN+U is usually too narrow, so it needn't be nearer the real one than the gap without.", "r²SCAN+U can choose the wrong magnetic order, or give one to a crystal that really has none."], "caution": "Some of these results are doubtful; see the notes after them.", "values": {"formation_energy_eV_per_atom": -2.549, "energy_above_hull_meV_per_atom": 0, "band_gap_eV": 2.26, "gap_is_direct": false, "least_direct_gap_eV": 2.28, "density_g_per_cm3": 6.85, "volume_Å3_per_atom": 12.42, "magnetic_order": "ferromagnetic", "kind_of_order_is_decided_in_this_method": false, "net_moment_μB_per_formula_unit": 2.0, "formation_energy_with_spin_orbit_eV_per_atom": -2.542, "band_gap_with_spin_orbit_eV": 2.13, "dimensions_of_bonding": 3, "is_polar": false, "nearest_neighbours_Å": {"Re–O": 1.82, "Ni–O": 2.03, "Sr–O": 2.66}, "neighbours": {"Sr1": "12 O (3 at 2.66, 6 at 2.77 and 3 at 2.89 Å) [SrO₁₂ anticuboctahedron]", "Sr2": "12 O (3 at 2.73, 3 at 2.74 and 6 at 2.76 Å) [SrO₁₂ cuboctahedron]", "Ni": "6 O at 2.03 Å [NiO₆ octahedron]", "Re": "6 O (3 at 1.82 and 3 at 1.92 Å) [ReO₆ octahedron, angles 87 to 95°]", "O1": "1 Re at 1.92 Å, 1 Ni at 2.03 Å (Re–O–Ni 178°) and 4 Sr (1 at 2.74, 2 at 2.76 and 1 at 2.89 Å)", "O2": "1 Re at 1.82 Å and 4 Sr (1 at 2.66, 1 at 2.73 and 2 at 2.77 Å)"}, "shortest_distances_of_other_pairs_Å": {"Sr–Ni": 3.38, "Sr–Re": 3.41, "Sr–Sr": 3.69, "Ni–Re": 3.95}, "lowest_mixture_of_other_formulas": [{"formula": "Sr5Re2O12", "space_group": "R-3c", "share_of_atoms": 0.75, "formation_energy_eV_per_atom": -2.775, "structure_is_from": "the Materials Project"}, {"formula": "SrRe2O8", "space_group": "R-3", "share_of_atoms": 0.145, "formation_energy_eV_per_atom": -2.3, "structure_is_by_analogy": true}, {"formula": "NiO", "space_group": "Fm-3m", "share_of_atoms": 0.105, "formation_energy_eV_per_atom": -1.234, "structure_is_from": "the Materials Project"}], "energy_above_that_mixture_meV_per_atom": -5}, "measured": ["Measured: volume 12.41 Å³/atom (diffraction)."], "structure": {"cell": {"a": 5.525, "c": 26.781}, "sites": [["Sr", "6c", 0, 0, 0.1319], ["Sr", "6c", 0, 0, 0.292], ["Ni", "3a", 0, 0, 0], ["Re", "6c", 0, 0, 0.4206], ["O", "18h", 0.1594, 0.8406, 0.6231], ["O", "18h", 0.1622, 0.8378, 0.4563]], "relaxed_in": "r²SCAN+U (U = 2.4 eV on Ni)", "before_relaxation": {"source": "a calculated one from the Open Quantum Materials Database", "space_group": "R-3m", "cell": {"a": 5.52, "c": 26.687}, "sites": [["Sr", "6c", 0, 0, 0.1318], ["Sr", "6c", 0, 0, 0.292], ["Ni", "3a", 0, 0, 0], ["Re", "6c", 0, 0, 0.4208], ["O", "18h", 0.1608, 0.8392, 0.6235], ["O", "18h", 0.1642, 0.8358, 0.4572]]}}, "notes_on_the_results": {"notes": ["A learned potential took the relaxation's first steps, and DFT finished it. Its relaxation looked for no distortion of lower symmetry, except any that an order of spins or orbitals brings. A separate calculation of its harmonic phonons, in the same method, gave an imaginary mode. That may mean that the crystal would distort at 0 K, but in a metal or a magnet it can also be only an error of that calculation. These values are for the structure as given.", "The lowest orders that were compared lie within 1 meV per magnetic atom of each other, so in this method the crystal would order only below about 10 K, if at all, unless other pairs of spins couple more strongly.", "Through its 12 O, Sr1 shares faces with 7 Sr, 1 Ni and 3 Re, and corners with 9 Sr and 3 Re. Through its 12 O, Sr2 shares faces with 7 Sr, 3 Ni and 4 Re, and corners with 9 Sr. Through its 6 O, Ni shares faces with 8 Sr, and corners with 6 Re. Through its 6 O, Re shares faces with 7 Sr, and corners with 3 Sr and 3 Ni.", "The relaxed crystal is itself among the listed phases, one from the Materials Project, and the Materials Project or the COD lists a sample in its space group.", "The magnetic order is undecided, since the lowest states are too close to rank with confidence.", "Occupations of the d shells' natural orbitals, out of 1 for each spin, with U = 2.4 eV on Ni: Ni, majority 0.99 × 5 and minority 0.99 × 3, 0.14 × 2.", "The band gap is indirect, from the zone-boundary point k = (0, 0, 1.5) to a point near k = (0.45, 0, 1.16). Both edges of the gap belong to the majority spin. The least direct gap within one spin lies at a point near k = (0.46, 0, 1.08). Here k is in the reciprocal axes of the conventional cell."]}, "run_times": {"relaxation_and_ground_state": ["r²SCAN+U single point, 7 runs: from 8 s (19 atoms, 49 k-points, light settings) to 19 s (38 atoms, 25 k-points, spin-polarised, light settings) on 4 vCPUs (AMD EPYC), summing to 89 s.", "r²SCAN+U single point, 4 runs (spin-polarised): from 12 s (19 atoms, 196 k-points) to 16 s (38 atoms, 98 k-points) on 16 vCPUs (AMD EPYC), summing to 59 s.", "r²SCAN+U relaxation (19 atoms, 32 k-points, spin-polarised, 7 steps): 11 s on 16 vCPUs (AMD EPYC).", "r²SCAN+U single point with band energies, 3 runs (19 atoms, 196 k-points, spin-polarised): from 12 s (bands at 11 k-points) to 16 s (bands at 37 k-points) on 16 vCPUs (AMD EPYC), summing to 43 s.", "r²SCAN+U single point with band energies (19 atoms, 36 k-points, bands at 9 k-points, spin-polarised): 14 s on 4 vCPUs (AMD EPYC).", "r²SCAN+U+SOC single point with band energies, 2 runs (19 atoms, 36 k-points): 43 s (bands at 9 k-points) and 2.8 min (with a search for the band edges over many further k-points) on 16 vCPUs (AMD EPYC).", "Together these used 93 vCPU-minutes."]}}